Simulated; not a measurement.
{"defect": "a regular Si atom, as a place where a carrier may trap itself", "place": "4.1 Å into the amorphous SiO₂ from interface 2, strained Si₀.₇₅Ge₀.₂₅(001) under SiO₂", "stack": "SiO₂ on strained Si₀.₇₅Ge₀.₂₅(001)", "series": ["regular sites of one stack as traps, in a stack of SiO₂ on strained Si₀.₇₅Ge₀.₂₅(001)"], "model": "The clean cell has 208 atoms and is 10.9 × 10.9 Å in the plane. It repeats 18 Å of Si₀.₇₅Ge₀.₂₅ and 12 Å of amorphous SiO₂, with no vacuum. In the plane the Si₀.₇₅Ge₀.₂₅ has r²SCAN's lattice constant of Si (a = 5.444 Å). The alloy is ordered, but its atoms that bond to the film's anions are all Si, and so are those that bear H. Its band edges are those of a 16-atom cell of another order, which in r²SCAN lay within 0.06 eV (about 10% of the gap) of the mean of six random 64-atom ones. The film is one small, fully bonded network of about 2.2 g/cm³, which stands in for the glass. The channel's atoms with one, two and three bonds to O number 2, 5 and 2 at interface 1, and 2, 5 and 0 at interface 2. The cell has the bonds of a model of SiO₂ on Si(001). That is one of 48 networks that were annealed by switching bonds under a model of springs, with six H atoms on chosen sorts of site. The learned potential PET-MAD relaxed the lowest, and r²SCAN chose among eight for a low energy, a clean gap, a small field in the channel and a usual density. The cell was aged until 47 anneals and pushes with PET-MAD proposed nothing that r²SCAN put 0.01 eV lower. r²SCAN then relaxed its atoms and its period. A real interface has many local structures, and this is only one. The disorder of so small a cell leaves a built-in field of about 0.5 V/nm in the film, in HSE06, which shifts its levels with depth. The alloy's order has two planes of pure Si and two of half Ge in turn, which a trend with depth will follow. The three planes beside interface 2 have no Ge.", "method": "Plane-wave PAW DFT in our DFT code, with waves that fade out about a cutoff of 510 eV and end at 561, the one k-point (¼, ¼, ¼) and 0.01 eV of Gaussian smearing. The meta-GGA r²SCAN and the screened hybrid HSE06 each relaxed all the atoms, at a fixed lattice. The learned potential PET-MAD, which knows no charge, relaxed 38 starts near this site and proposed 8 forms. Rough neutral single points, and then the relaxed states' orbitals, suggested which charges could be stable with the Fermi level between about -1.6 and 2.5 eV on HSE06's scale below. No charge past ±4 was tried, nor past ±2 in a cell that differs from the clean one only by an O atom or an added H. r²SCAN relaxed the likeliest forms, and some that were built by rule, with the charge 0 or −1. In each charge that it held, it also relaxed any new form among the lowest two that another learned potential found from those forms and 32 or more distortions. That search had two rounds, whose starts and forms are counted together, repeats included. The second had more and other distortions, and handed up to twice as many forms to r²SCAN. HSE06 relaxed the lowest of them and further starts, with the charge 0 or −1. Each charge's lowest state was then solved again, in every functional, with a free spin and a search for lower electronic states. A charge counts only if it stays at the defect. Its periodic images are removed by this study's own solution of Komsa and Pasquarello's model, with a Gaussian charge and a fitted dipole between layers of calculated permittivity, lined up at the far atoms. As a check, HSE06 relaxed each state again in a cell of twice the area, without that search. A layer's band edges are calculated apart, in the same functional on a k-mesh, and lined up by the potential at its inner atoms. They are the bulk material's, and lack a thin layer's confinement, though a monolayer's are those of the lone sheet. A crystal's have r²SCAN's shift from spin–orbit coupling, which nothing else has, and a glass's lie in the tails of its bands. No energy has vibrations or temperature.", "known_errors": "Against 10 measured levels of dangling bonds at Si and SiC under SiO₂, HSE06 was 0.58 eV off on average (28% of the gap). That failed our check, as it did no better between like cases than predicting no change. On Si its +1/0 levels were on average 0.31 eV too low (28%), and its 0/−1 levels 0.13 eV too high (12%). On SiC those of a C adatom over a second-layer C, which may not be the measured centre, were 2.01 eV too high (62%). Against 46 measured levels of main-group defects in bulk crystals, placed in the middle of such stacks' channels, HSE06 gave a value for 43, and was 0.13 eV off on average (7% of the gap). That missed our marks, but beat predicting no change between like cases. Against 24 measured levels of transition metals placed likewise, HSE06 was 0.18 eV off on average (13% of the gap). That passed our check. Against 9 measured levels in insulators, which are less surely assigned, HSE06 gave a value for 7, and was 0.54 eV off on average (8% of the insulator's calculated gap), mostly too low. That missed our marks, but beat predicting no change between like cases. Against 36 measured valence offsets at insulators, HSE06 was 0.73 eV off on average (36% of their size), mostly too low. That missed our marks, but beat predicting no change between like cases. HSE06's isotropic hyperfine couplings were a median of 22% from 9 measured ones. That missed our marks, but beat predicting no change between like cases. A 4×4 k-mesh moved r²SCAN's formation energies of seven defects by up to 0.03 eV (about 1%) in a stack on Si that is 12 Å wide, and a Si vacancy's by 0.18 eV (about 5%) in one of 11 Å. The search for forms had one round unless the method says two, and it can miss a lower one, above all in a glass. After one round, a harder search put some charge over 0.1 eV lower in r²SCAN in 18 of 70 random defects, by 0.55 eV on average (19% of those formation energies) and up to 1.3. After two, a third round did so in 8 of 50 others, by 0.47 eV on average (23% of those formation energies) and up to 1.0. A state with fewer than two unpaired electrons had our DFT code's light search for lower electronic states, and its standard one lowered none of 180 such states. In 139 defects, VASP's r²SCAN levels on the same structures differed by 0.02 eV on average (0.8% of the first layer's HSE06 gap).", "notes": ["The clean stack has this site as it stands, so the formation energies are only those of charging or reshaping it.", "None of the other charges that were tried gave HSE06 a deep level in that range. This cell can't show a shallow level.", "The defect may have further levels in its own layer's wider gap, since a charge whose orbital lies in the bands of Si₀.₇₅Ge₀.₂₅ can't be kept on it here."], "conventions": "Edges, levels and orbitals count from each functional's own valence edge of Si₀.₇₅Ge₀.₂₅, where that layer comes nearest to the defect. A formation energy has the Fermi level there. Atoms keep their numbers in the clean stack. The near atoms' places count from the defect's centre, with z across the layers. Each is at its periodic image nearest that, so a bond may cross the cell's edge. An IAO charge is an atom's charge in our DFT code's intrinsic atomic orbitals.", "the_site_in_the_clean_stack_in_HSE06": {"atoms": [{"atom": "Si140", "bonds_angstrom": ["O 1.620", "O 1.625", "O 1.626", "O 1.629"], "bond_angles_degrees": [103.6, 105.3, 107.7, 109.8, 114.7, 116.0], "iao_charge": 1.86}]}, "band_edges_eV": {"HSE06": {"Si₀.₇₅Ge₀.₂₅": {"valence": 0.0, "conduction": 0.91}, "amorphous SiO₂": {"valence": -4.15, "conduction": 3.32}}, "HISS": {"Si₀.₇₅Ge₀.₂₅": {"valence": 0.0, "conduction": 1.17}, "amorphous SiO₂": {"valence": -4.67, "conduction": 3.88}}, "TASK": {"Si₀.₇₅Ge₀.₂₅": {"valence": 0.0, "conduction": 0.84}, "amorphous SiO₂": {"valence": -3.91, "conduction": 4.59}}, "r²SCAN": {"Si₀.₇₅Ge₀.₂₅": {"valence": 0.0, "conduction": 0.57}, "amorphous SiO₂": {"valence": -3.53, "conduction": 2.83}}, "G₀W₀ from HSE06, in the bulk crystal, on HSE06's scale, with no like correction to the defect's levels": {"known_error": "G₀W₀'s edges aren't shown to be better than the hybrids'. It has no vertex terms or vibrations, its gap of Si is 1.41 eV, or 26% over the 1.12 measured at room temperature, and a start from r²SCAN made seven crystals' gaps 6 to 15% narrower.", "Si₀.₇₅Ge₀.₂₅": {"valence": -0.55, "conduction": 0.63}}}, "lowest held charges as the Fermi level rises through the gap of Si₀.₇₅Ge₀.₂₅": {"HSE06": ["0"], "HISS": ["0"], "TASK": ["0"], "r²SCAN": ["0"]}, "charge_states": [{"charge": "0", "formation_energy_eV": {"HSE06": 0.0, "HISS": 0.0, "r²SCAN": 0.0}, "in_HSE06": {"net_spin_moment_mu_B": 0, "atoms": [{"atom": "Si140", "bonds_angstrom": {"O159": 1.62, "O163": 1.625, "O170": 1.626, "O143": 1.629}, "bond_angles_degrees": [103.6, 105.3, 107.7, 109.8, 114.7, 116.0], "iao_charge": 1.86, "iao_charge_in_the_clean_stack": 1.86}], "largest_move_of_a_host_atom_angstrom": {"within 5 Å": 0.01, "beyond": 0.01}, "included_correction_for_periodic_images_eV": 0.0, "near_atoms_angstrom": {"Si140": [0.0, 0.0, 0.0], "O159": [1.07, -1.19, -0.27], "O163": [0.3, 1.25, -0.99], "O170": [0.04, 0.63, 1.5], "O143": [-1.44, -0.73, -0.19], "Si130": [-2.34, -1.9, 0.5], "Si120": [-0.72, 1.56, 2.58], "Si118": [1.72, -2.33, -1.22], "Si141": [1.21, 2.53, -1.43], "O167": [-1.49, -2.73, 1.61], "O202": [-1.51, 2.78, 1.84], "O150": [2.44, 2.78, -0.42], "O153": [0.86, -2.6, -2.56], "O161": [-1.76, 0.64, 3.4], "O151": [-3.64, -1.16, 1.12], "O176": [3.15, -1.79, -1.66], "O149": [1.85, 2.27, -2.88]}}, "change of HSE06's formation energy in a cell of twice the area, eV": 0.0}], "charges_tried_and_not_held": {"HSE06": {"−1": "an electron lay in the stack's own empty states, wholly or in part"}, "r²SCAN": {"−1": "an electron lay in the stack's own empty states, wholly or in part"}}, "run_times": ["r²SCAN relaxation in our DFT code (208 atoms): 37 s on 16 vCPUs (AMD EPYC).", "search of the defect's forms with the learned potential PET-MAD, 2 runs (208 atoms): 185 to 253 s each on 16 vCPUs (AMD EPYC).", "r²SCAN single point with a search for lower states in our DFT code (208 atoms): 97 s on 16 vCPUs (AMD EPYC).", "r²SCAN rough single points on the proposed forms in our DFT code (208 atoms): 90 s on 16 vCPUs (AMD EPYC 9755).", "r²SCAN relaxation in our DFT code, 3 runs (208 atoms): 13 to 26 s each on one H100.", "relaxations with a learned potential, and not DFT, 2 runs (208 atoms): 6 to 11 s each on one shared H100.", "r²SCAN single point with a search for lower states in our DFT code (208 atoms): 11 s on one H100.", "HSE06 relaxation in our DFT code (208 atoms): 221 s on 16 vCPUs (AMD EPYC).", "HSE06 single point with a search for lower states in our DFT code, 2 runs (208 atoms): 29 to 34 s each on one H100.", "HSE06 relaxation in our DFT code, 3 runs (208 to 416 atoms): 13 to 62 s each on one H100.", "HISS single point with a search for lower states in our DFT code (208 atoms): 44 s on one H100.", "HISS single point with a search for lower states in our DFT code (208 atoms): 58 s on one H200.", "TASK single point with a search for lower states in our DFT code (208 atoms): 11 s on one H100.", "TASK single point with a search for lower states in our DFT code (208 atoms): 91 s on 16 vCPUs (AMD EPYC).", "HSE06 relaxation in our DFT code (416 atoms): 40 s on one H200."]}